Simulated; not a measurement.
{"material": "amorphous Nd₂Zr₂O₇ on 4H-SiC", "family": "amorphous insulators on GaN and silicon carbide", "design": {"channel": "4H-SiC", "host": "Nd", "guest": "Zr", "share": 0.5, "nitrogen": 0}, "what": "one periodic stack of amorphous Nd₂Zr₂O₇ and 4H-SiC(0001), with two interfaces", "formula": "Nd16Zr16C120H24O68Si120", "method": "Quenched from the melt with the learned potential PET-MAD, and partly relaxed in r²SCAN (our DFT code) with the channel's inner planes held. The barriers use this stack's line-up, HSE06 edges for the channel, and dielectric-dependent PBE0 edges for the vibrating glass. The channel is two mirrored halves, whose backs are capped with hydrogen and face each other across a gap.", "check_against_measurements": {"summary": "Barriers for holes were compared with 18 photoemission values from three groups, mostly of simple oxides on GaN. A change of insulator within one group's values was 0.63 eV off, against 1.03 eV for predicting no change, but among the metal oxides alone it was hardly better than predicting no change. Barriers for electrons failed the same check (1.6 eV off, no better than no change), and oxynitrides, the interface's own dipole and the other properties are unchecked.", "properties": {"barrier for holes": {"bar": "missed, with an error in a change of 0.63 eV, where 0.5 was allowed and predicting no change gives 1.03", "least_change_taken_as_resolved": "0.65 eV"}}, "failed": {"barrier for electrons": "an error in a change of 1.63 eV, against a bar of 0.50 and 1.60 for predicting no change"}}, "known_limit": "Against 12 measured cases on GaN and SiC, ten of this method's conduction edges were within about 0.8 eV, as often high as low. MgO's was about 3 eV too low, and that of an oxide of Al and Ti 1.5 eV too high. So a change in the barrier for electrons between insulators was no better than predicting none. Where our DFT code holds a lanthanide's 4f shell in the core, it uses pslibrary's PAW files with an added f projector. That projector was set by agreement with VASP, so a repeat in VASP isn't wholly independent.", "caveats": ["The learned potential treated Nd as La. DFT has Nd with its 4f shell in the core, so the edges leave out any 4f levels.", "By our own rule, a cell is partly crystallised if its cations' strongest Bragg peak is over half a perfect crystal's. Glassy ones have 0.15 to 0.4 of it, and some lie between.", "The hybrid's gaps of these glasses can miss those of real films by about 2 eV either way. Silica's is 9.9 eV against a measured 8.9 (Afanas'ev and Stesmans, 2000), and MgO's barriers on GaN are 2.3 eV for holes and 0.1 for electrons, against a measured 1.2 and 2.8 (Supardan and colleagues, 2019)."], "quench_ps": 13.8, "partly_crystallised": false, "strongest_bragg_peak_of_the_cations": 0.45, "barriers_ev": {"electrons": 0.178, "holes": 2.224}, "r2scan_gap_at_one_k_point_ev": 1.802, "largest_force_left_ev_angstrom": 0.131, "structure_from_learned_potential": {"lattice_angstrom": [[9.228, 5.328, 0.0], [-9.228, 5.328, 0.0], [0.0, 0.0, 45.284]], "sites_fractional": [["Si", 0.0009, 0.5037, 0.605], ["Si", 0.1641, 0.832, 0.6055], ["Si", 0.9971, 0.9996, 0.6069], ["Si", 0.1679, 0.3345, 0.6076], ["Si", 0.3309, 0.6704, 0.6052], ["Si", 0.3316, 0.1642, 0.6073], ["Si", 0.5011, 0.4967, 0.6043], ["Si", 0.6618, 0.8267, 0.6055], ["Si", 0.5049, 0.0012, 0.6058], ["Si", 0.6674, 0.3328, 0.6021], ["Si", 0.8289, 0.6628, 0.6053], ["Si", 0.8355, 0.1717, 0.6073], ["C", 0.1656, 0.6682, 0.5904], ["C", 0.3346, 0.9999, 0.5925], ["C", 0.166, 0.1665, 0.5927], ["C", 0.3334, 0.5008, 0.5923], ["C", 0.4999, 0.8337, 0.591], ["C", 0.4968, 0.3287, 0.5909], ["C", 0.665, 0.6641, 0.5905], ["C", 0.8304, 0.9998, 0.5929], ["C", 0.6691, 0.1667, 0.591], ["C", 0.8334, 0.5002, 0.5903], ["C", 0.997, 0.8329, 0.592], ["C", 0.0021, 0.3351, 0.5922], ["Si", 0.1665, 0.667, 0.5494], ["Si", 0.3335, 0.0001, 0.5503], ["Si", 0.1665, 0.1667, 0.5505], ["Si", 0.3328, 0.4999, 0.5502], ["Si", 0.4999, 0.8334, 0.5497], ["Si", 0.4993, 0.332, 0.5494], ["Si", 0.6664, 0.6665, 0.5494], ["Si", 0.8329, 0.0002, 0.5505], ["Si", 0.6673, 0.1667, 0.5495], ["Si", 0.8332, 0.4999, 0.5491], ["Si", 0.9994, 0.8335, 0.5501], ["Si", 0.0006, 0.3334, 0.5503], ["C", 0.1667, 0.5, 0.5358], ["C", 0.3333, 0.8333, 0.5358], ["C", 0.1667, 1.0, 0.5358], ["C", 0.3333, 0.3333, 0.5358], ["C", 0.5, 0.6667, 0.5358], ["C", 0.5, 0.1667, 0.5358], ["C", 0.6667, 0.5, 0.5358], ["C", 0.8333, 0.8333, 0.5358], ["C", 0.6667, 1.0, 0.5358], ["C", 0.8333, 0.3333, 0.5358], ["C", 0.0, 0.6667, 0.5358], ["C", 0.0, 0.1667, 0.5358], ["Si", 0.1667, 0.5, 0.494], ["Si", 0.3333, 0.8333, 0.494], ["Si", 0.1667, 1.0, 0.494], ["Si", 0.3333, 0.3333, 0.494], ["Si", 0.5, 0.6667, 0.494], ["Si", 0.5, 0.1667, 0.494], ["Si", 0.6667, 0.5, 0.494], ["Si", 0.8333, 0.8333, 0.494], ["Si", 0.6667, 1.0, 0.494], ["Si", 0.8333, 0.3333, 0.494], ["Si", 0.0, 0.6667, 0.494], ["Si", 0.0, 0.1667, 0.494], ["C", 0.1667, 0.6667, 0.48], ["C", 0.3333, 0.0, 0.48], ["C", 0.1667, 0.1667, 0.48], ["C", 0.3333, 0.5, 0.48], ["C", 0.5, 0.8333, 0.48], ["C", 0.5, 0.3333, 0.48], ["C", 0.6667, 0.6667, 0.48], ["C", 0.8333, 0.0, 0.48], ["C", 0.6667, 0.1667, 0.48], ["C", 0.8333, 0.5, 0.48], ["C", 0.0, 0.8333, 0.48], ["C", 0.0, 0.3333, 0.48], ["Si", 0.1667, 0.6667, 0.4383], ["Si", 0.3333, 0.0, 0.4383], ["Si", 0.1667, 0.1667, 0.4383], ["Si", 0.3333, 0.5, 0.4383], ["Si", 0.5, 0.8333, 0.4383], ["Si", 0.5, 0.3333, 0.4383], ["Si", 0.6667, 0.6667, 0.4383], ["Si", 0.8333, 0.0, 0.4383], ["Si", 0.6667, 0.1667, 0.4383], ["Si", 0.8333, 0.5, 0.4383], ["Si", 0.0, 0.8333, 0.4383], ["Si", 0.0, 0.3333, 0.4383], ["C", 1.0, 0.5, 0.4246], ["C", 0.1667, 0.8333, 0.4246], ["C", 0.0, 0.0, 0.4246], ["C", 0.1667, 0.3333, 0.4246], ["C", 0.3333, 0.6667, 0.4246], ["C", 0.3333, 0.1667, 0.4246], ["C", 0.5, 0.5, 0.4246], ["C", 0.6667, 0.8333, 0.4246], ["C", 0.5, 1.0, 0.4246], ["C", 0.6667, 0.3333, 0.4246], ["C", 0.8333, 0.6667, 0.4246], ["C", 0.8333, 0.1667, 0.4246], ["Si", 1.0, 0.5, 0.3828], ["Si", 0.1667, 0.8333, 0.3828], ["Si", 0.0, 0.0, 0.3828], ["Si", 0.1667, 0.3333, 0.3828], ["Si", 0.3333, 0.6667, 0.3828], ["Si", 0.3333, 0.1667, 0.3828], ["Si", 0.5, 0.5, 0.3828], ["Si", 0.6667, 0.8333, 0.3828], ["Si", 0.5, 1.0, 0.3828], ["Si", 0.6667, 0.3333, 0.3828], ["Si", 0.8333, 0.6667, 0.3828], ["Si", 0.8333, 0.1667, 0.3828], ["C", 0.1667, 0.6667, 0.3688], ["C", 0.3333, 0.0, 0.3688], ["C", 0.1667, 0.1667, 0.3688], ["C", 0.3333, 0.5, 0.3688], ["C", 0.5, 0.8333, 0.3688], ["C", 0.5, 0.3333, 0.3688], ["C", 0.6667, 0.6667, 0.3688], ["C", 0.8333, 0.0, 0.3688], ["C", 0.6667, 0.1667, 0.3688], ["C", 0.8333, 0.5, 0.3688], ["C", 0.0, 0.8333, 0.3688], ["C", 0.0, 0.3333, 0.3688], ["H", 0.1667, 0.6667, 0.3452], ["H", 0.3333, 0.0, 0.3452], ["H", 0.1667, 0.1667, 0.3452], ["H", 0.3333, 0.5, 0.3452], ["H", 0.5, 0.8333, 0.3452], ["H", 0.5, 0.3333, 0.3452], ["H", 0.6667, 0.6667, 0.3452], ["H", 0.8333, 0.0, 0.3452], ["H", 0.6667, 0.1667, 0.3452], ["H", 0.8333, 0.5, 0.3452], ["H", 0.0, 0.8333, 0.3452], ["H", 0.0, 0.3333, 0.3452], ["Si", 0.0043, 0.5029, 0.9987], ["Si", 0.1714, 0.8381, 0.9981], ["Si", 0.0023, 0.0053, 0.9995], ["Si", 0.1727, 0.3365, 0.0004], ["Si", 0.3359, 0.6723, 0.0002], ["Si", 0.3354, 0.1686, 0.0001], ["Si", 0.5005, 0.5022, 0.0006], ["Si", 0.6681, 0.8374, 0.0007], ["Si", 0.5028, 0.0051, 0.9999], ["Si", 0.6693, 0.3414, 0.0011], ["Si", 0.8369, 0.6762, 0.9987], ["Si", 0.8371, 0.1724, 0.0005], ["C", 0.1683, 0.6706, 0.013], ["C", 0.3356, 0.0022, 0.0134], ["C", 0.169, 0.1687, 0.014], ["C", 0.336, 0.505, 0.0142], ["C", 0.5026, 0.8386, 0.014], ["C", 0.5007, 0.3365, 0.0142], ["C", 0.6681, 0.6698, 0.0136], ["C", 0.835, 0.0039, 0.0137], ["C", 0.6693, 0.1719, 0.0137], ["C", 0.8382, 0.5076, 0.0129], ["C", 0.0048, 0.839, 0.0128], ["C", 0.0043, 0.337, 0.0136], ["Si", 0.1666, 0.6673, 0.0551], ["Si", 0.3333, 0.9999, 0.0553], ["Si", 0.1668, 0.1666, 0.0556], ["Si", 0.3337, 0.5009, 0.0557], ["Si", 0.5003, 0.8343, 0.0557], ["Si", 0.4999, 0.3338, 0.0558], ["Si", 0.667, 0.667, 0.0555], ["Si", 0.8337, 0.0007, 0.0556], ["Si", 0.6669, 0.1673, 0.0556], ["Si", 0.8346, 0.5018, 0.0551], ["Si", 0.0012, 0.8343, 0.055], ["Si", 0.0008, 0.3341, 0.0554], ["C", 0.1667, 0.5, 0.0694], ["C", 0.3333, 0.8333, 0.0694], ["C", 0.1667, 1.0, 0.0694], ["C", 0.3333, 0.3333, 0.0694], ["C", 0.5, 0.6667, 0.0694], ["C", 0.5, 0.1667, 0.0694], ["C", 0.6667, 0.5, 0.0694], ["C", 0.8333, 0.8333, 0.0694], ["C", 0.6667, 1.0, 0.0694], ["C", 0.8333, 0.3333, 0.0694], ["C", 0.0, 0.6667, 0.0694], ["C", 0.0, 0.1667, 0.0694], ["Si", 0.1667, 0.5, 0.1112], ["Si", 0.3333, 0.8333, 0.1112], ["Si", 0.1667, 1.0, 0.1112], ["Si", 0.3333, 0.3333, 0.1112], ["Si", 0.5, 0.6667, 0.1112], ["Si", 0.5, 0.1667, 0.1112], ["Si", 0.6667, 0.5, 0.1112], ["Si", 0.8333, 0.8333, 0.1112], ["Si", 0.6667, 1.0, 0.1112], ["Si", 0.8333, 0.3333, 0.1112], ["Si", 0.0, 0.6667, 0.1112], ["Si", 0.0, 0.1667, 0.1112], ["C", 0.1667, 0.6667, 0.1251], ["C", 0.3333, 0.0, 0.1251], ["C", 0.1667, 0.1667, 0.1251], ["C", 0.3333, 0.5, 0.1251], ["C", 0.5, 0.8333, 0.1251], ["C", 0.5, 0.3333, 0.1251], ["C", 0.6667, 0.6667, 0.1251], ["C", 0.8333, 0.0, 0.1251], ["C", 0.6667, 0.1667, 0.1251], ["C", 0.8333, 0.5, 0.1251], ["C", 0.0, 0.8333, 0.1251], ["C", 0.0, 0.3333, 0.1251], ["Si", 0.1667, 0.6667, 0.1668], ["Si", 0.3333, 0.0, 0.1668], ["Si", 0.1667, 0.1667, 0.1668], ["Si", 0.3333, 0.5, 0.1668], ["Si", 0.5, 0.8333, 0.1668], ["Si", 0.5, 0.3333, 0.1668], ["Si", 0.6667, 0.6667, 0.1668], ["Si", 0.8333, 0.0, 0.1668], ["Si", 0.6667, 0.1667, 0.1668], ["Si", 0.8333, 0.5, 0.1668], ["Si", 0.0, 0.8333, 0.1668], ["Si", 0.0, 0.3333, 0.1668], ["C", 1.0, 0.5, 0.1806], ["C", 0.1667, 0.8333, 0.1806], ["C", 0.0, 0.0, 0.1806], ["C", 0.1667, 0.3333, 0.1806], ["C", 0.3333, 0.6667, 0.1806], ["C", 0.3333, 0.1667, 0.1806], ["C", 0.5, 0.5, 0.1806], ["C", 0.6667, 0.8333, 0.1806], ["C", 0.5, 1.0, 0.1806], ["C", 0.6667, 0.3333, 0.1806], ["C", 0.8333, 0.6667, 0.1806], ["C", 0.8333, 0.1667, 0.1806], ["Si", 1.0, 0.5, 0.2224], ["Si", 0.1667, 0.8333, 0.2224], ["Si", 0.0, 0.0, 0.2224], ["Si", 0.1667, 0.3333, 0.2224], ["Si", 0.3333, 0.6667, 0.2224], ["Si", 0.3333, 0.1667, 0.2224], ["Si", 0.5, 0.5, 0.2224], ["Si", 0.6667, 0.8333, 0.2224], ["Si", 0.5, 1.0, 0.2224], ["Si", 0.6667, 0.3333, 0.2224], ["Si", 0.8333, 0.6667, 0.2224], ["Si", 0.8333, 0.1667, 0.2224], ["C", 0.1667, 0.6667, 0.2363], ["C", 0.3333, 0.0, 0.2363], ["C", 0.1667, 0.1667, 0.2363], ["C", 0.3333, 0.5, 0.2363], ["C", 0.5, 0.8333, 0.2363], ["C", 0.5, 0.3333, 0.2363], ["C", 0.6667, 0.6667, 0.2363], ["C", 0.8333, 0.0, 0.2363], ["C", 0.6667, 0.1667, 0.2363], ["C", 0.8333, 0.5, 0.2363], ["C", 0.0, 0.8333, 0.2363], ["C", 0.0, 0.3333, 0.2363], ["H", 0.1667, 0.6667, 0.26], ["H", 0.3333, 0.0, 0.26], ["H", 0.1667, 0.1667, 0.26], ["H", 0.3333, 0.5, 0.26], ["H", 0.5, 0.8333, 0.26], ["H", 0.5, 0.3333, 0.26], ["H", 0.6667, 0.6667, 0.26], ["H", 0.8333, 0.0, 0.26], ["H", 0.6667, 0.1667, 0.26], ["H", 0.8333, 0.5, 0.26], ["H", 0.0, 0.8333, 0.26], ["H", 0.0, 0.3333, 0.26], ["O", 0.8044, 0.0413, 0.9106], ["O", 0.7958, 0.7199, 0.8272], ["Nd", 0.1371, 0.4588, 0.7998], ["O", 0.8372, 0.3495, 0.9108], ["Zr", 0.357, 0.3167, 0.9337], ["O", 0.7492, 0.6107, 0.7655], ["O", 0.8424, 0.6988, 0.9627], ["O", 0.4461, 0.9276, 0.8574], ["O", 0.648, 0.8055, 0.6413], ["O", 0.9842, 0.1561, 0.6963], ["O", 0.4822, 0.8183, 0.9102], ["O", 0.8926, 0.4243, 0.819], ["O", 0.4882, 0.8047, 0.6982], ["O", 0.1946, 0.7205, 0.9076], ["Nd", 0.3483, 0.9223, 0.6766], ["O", 0.8353, 0.4543, 0.6908], ["O", 0.277, 0.0146, 0.8997], ["O", 0.3046, 0.3276, 0.6997], ["Nd", 0.7291, 0.9769, 0.6757], ["O", 0.7458, 0.2033, 0.7597], ["Nd", 0.0065, 0.3924, 0.6793], ["O", 0.3295, 0.1647, 0.6438], ["O", 0.0757, 0.4374, 0.8713], ["Zr", 0.5451, 0.1607, 0.7455], ["O", 0.9966, 0.0057, 0.6432], ["O", 0.1835, 0.8413, 0.9613], ["Nd", 0.423, 0.5853, 0.6713], ["O", 0.1573, 0.9789, 0.693], ["O", 0.2987, 0.341, 0.798], ["O", 0.1849, 0.9499, 0.8046], ["Zr", 0.6854, 0.2053, 0.9401], ["Nd", 0.3016, 0.6934, 0.7373], ["O", 0.3384, 0.4987, 0.9135], ["O", 0.1868, 0.3356, 0.9646], ["O", 0.6384, 0.5837, 0.6971], ["O", 0.5401, 0.1537, 0.7025], ["Nd", 0.9631, 0.6397, 0.9283], ["O", 0.6626, 0.9805, 0.8077], ["O", 0.9878, 0.007, 0.9634], ["O", 0.5677, 0.215, 0.806], ["Nd", 0.5544, 0.4384, 0.7998], ["Zr", 0.3019, 0.3405, 0.7442], ["O", 0.5086, 0.4831, 0.6399], ["Zr", 0.7556, 0.2035, 0.8053], ["Zr", 0.8833, 0.4049, 0.8649], ["O", 0.5692, 0.4672, 0.8522], ["Nd", 0.9737, 0.7335, 0.7905], ["O", 0.1596, 0.8296, 0.6412], ["O", 0.7342, 0.1874, 0.8559], ["O", 0.35, 0.6857, 0.9642], ["O", 0.8614, 0.5774, 0.8765], ["Zr", 0.8073, 0.9207, 0.822], ["O", 0.1532, 0.1438, 0.759], ["Nd", 0.3777, 0.8893, 0.8068], ["O", 0.1606, 0.2023, 0.9088], ["O", 0.155, 0.6782, 0.7791], ["O", 0.8365, 0.1837, 0.6433], ["Zr", 0.3415, 0.9043, 0.9274], ["O", 0.7697, 0.8846, 0.7259], ["O", 0.525, 0.01, 0.6416], ["O", 0.5075, 0.0149, 0.9631], ["O", 0.2675, 0.1552, 0.8475], ["O", 0.1714, 0.3356, 0.6441], ["O", 0.9555, 0.8622, 0.901], ["O", 0.5071, 0.3275, 0.9091], ["O", 0.4811, 0.3091, 0.7533], ["Nd", 0.9746, 0.7111, 0.6777], ["O", 0.3227, 0.6558, 0.8235], ["O", 0.6713, 0.6965, 0.9123], ["O", 0.0005, 0.5158, 0.6403], ["O", 0.955, 0.1957, 0.8014], ["O", 0.5507, 0.0852, 0.9075], ["Zr", 0.1475, 0.1164, 0.8065], ["O", 0.9289, 0.9346, 0.7868], ["Zr", 0.7172, 0.6486, 0.8696], ["Zr", 0.4908, 0.6643, 0.9373], ["O", 0.156, 0.4151, 0.748], ["O", 0.8354, 0.1815, 0.9639], ["O", 0.3397, 0.1725, 0.9641], ["O", 0.6721, 0.8287, 0.8603], ["Zr", 0.6333, 0.9815, 0.8797], ["O", 0.4549, 0.5756, 0.7505], ["O", 0.6677, 0.3454, 0.9648], ["O", 0.0087, 0.4984, 0.9625], ["O", 0.3279, 0.6807, 0.6407], ["Zr", 0.8377, 0.8954, 0.9328], ["O", 0.1605, 0.6645, 0.6987], ["O", 0.4904, 0.4986, 0.9638], ["O", 0.6655, 0.8315, 0.964], ["Nd", 0.6148, 0.3712, 0.6717], ["Zr", 0.1543, 0.1419, 0.6738], ["Nd", 0.4844, 0.1994, 0.8676], ["O", 0.418, 0.9545, 0.7553], ["Nd", 0.9242, 0.105, 0.748], ["O", 0.9917, 0.0348, 0.8445], ["Zr", 0.1217, 0.046, 0.8813], ["Nd", 0.3149, 0.6494, 0.873], ["O", 0.8169, 0.6446, 0.6407], ["Zr", 0.6589, 0.675, 0.7349], ["Nd", 0.0479, 0.333, 0.9265]]}, "structure_after_r2scan": {"lattice_angstrom": [[9.228, 5.328, 0.0], [-9.228, 5.328, 0.0], [0.0, 0.0, 45.284]], "sites_fractional": [["Si", 0.0016, 0.5006, 0.6051], ["Si", 0.1628, 0.828, 0.6054], ["Si", 0.998, 0.9981, 0.6064], ["Si", 0.168, 0.3342, 0.6084], ["Si", 0.3321, 0.6694, 0.6054], ["Si", 0.3293, 0.1601, 0.6081], ["Si", 0.5027, 0.4962, 0.6054], ["Si", 0.6622, 0.8261, 0.6059], ["Si", 0.5011, 0.9971, 0.6066], ["Si", 0.6679, 0.3321, 0.5967], ["Si", 0.8295, 0.6655, 0.605], ["Si", 0.835, 0.1661, 0.6075], ["C", 0.1654, 0.665, 0.5905], ["C", 0.3332, 0.9976, 0.5929], ["C", 0.1671, 0.1668, 0.5931], ["C", 0.3345, 0.4995, 0.593], ["C", 0.5002, 0.8331, 0.5912], ["C", 0.4969, 0.3268, 0.5917], ["C", 0.6643, 0.6631, 0.5907], ["C", 0.8307, 0.9977, 0.5928], ["C", 0.668, 0.1645, 0.592], ["C", 0.8341, 0.5, 0.5906], ["C", 0.9982, 0.8323, 0.5916], ["C", 0.0008, 0.3319, 0.5928], ["Si", 0.1668, 0.6664, 0.5495], ["Si", 0.3327, 0.9991, 0.5505], ["Si", 0.1666, 0.1665, 0.5507], ["Si", 0.3333, 0.5002, 0.5505], ["Si", 0.4996, 0.833, 0.5499], ["Si", 0.4984, 0.3318, 0.549], ["Si", 0.666, 0.6667, 0.5496], ["Si", 0.8331, 0.9996, 0.5505], ["Si", 0.667, 0.1654, 0.5491], ["Si", 0.8342, 0.5007, 0.5486], ["Si", 0.9996, 0.8337, 0.55], ["Si", 0.0009, 0.3327, 0.5505], ["C", 0.1667, 0.5, 0.5358], ["C", 0.3333, 0.8333, 0.5358], ["C", 0.1667, 1.0, 0.5358], ["C", 0.3333, 0.3333, 0.5358], ["C", 0.5, 0.6667, 0.5358], ["C", 0.5, 0.1667, 0.5358], ["C", 0.6667, 0.5, 0.5358], ["C", 0.8333, 0.8333, 0.5358], ["C", 0.6667, 1.0, 0.5358], ["C", 0.8333, 0.3333, 0.5358], ["C", 0.0, 0.6667, 0.5358], ["C", 0.0, 0.1667, 0.5358], ["Si", 0.1667, 0.5, 0.494], ["Si", 0.3333, 0.8333, 0.494], ["Si", 0.1667, 1.0, 0.494], ["Si", 0.3333, 0.3333, 0.494], ["Si", 0.5, 0.6667, 0.494], ["Si", 0.5, 0.1667, 0.494], ["Si", 0.6667, 0.5, 0.494], ["Si", 0.8333, 0.8333, 0.494], ["Si", 0.6667, 1.0, 0.494], ["Si", 0.8333, 0.3333, 0.494], ["Si", 0.0, 0.6667, 0.494], ["Si", 0.0, 0.1667, 0.494], ["C", 0.1667, 0.6667, 0.48], ["C", 0.3333, 0.0, 0.48], ["C", 0.1667, 0.1667, 0.48], ["C", 0.3333, 0.5, 0.48], ["C", 0.5, 0.8333, 0.48], ["C", 0.5, 0.3333, 0.48], ["C", 0.6667, 0.6667, 0.48], ["C", 0.8333, 0.0, 0.48], ["C", 0.6667, 0.1667, 0.48], ["C", 0.8333, 0.5, 0.48], ["C", 0.0, 0.8333, 0.48], ["C", 0.0, 0.3333, 0.48], ["Si", 0.1667, 0.6667, 0.4383], ["Si", 0.3333, 0.0, 0.4383], ["Si", 0.1667, 0.1667, 0.4383], ["Si", 0.3333, 0.5, 0.4383], ["Si", 0.5, 0.8333, 0.4383], ["Si", 0.5, 0.3333, 0.4383], ["Si", 0.6667, 0.6667, 0.4383], ["Si", 0.8333, 0.0, 0.4383], ["Si", 0.6667, 0.1667, 0.4383], ["Si", 0.8333, 0.5, 0.4383], ["Si", 0.0, 0.8333, 0.4383], ["Si", 0.0, 0.3333, 0.4383], ["C", 1.0, 0.5, 0.4246], ["C", 0.1667, 0.8333, 0.4246], ["C", 0.0, 0.0, 0.4246], ["C", 0.1667, 0.3333, 0.4246], ["C", 0.3333, 0.6667, 0.4246], ["C", 0.3333, 0.1667, 0.4246], ["C", 0.5, 0.5, 0.4246], ["C", 0.6667, 0.8333, 0.4246], ["C", 0.5, 1.0, 0.4246], ["C", 0.6667, 0.3333, 0.4246], ["C", 0.8333, 0.6667, 0.4246], ["C", 0.8333, 0.1667, 0.4246], ["Si", 1.0, 0.5, 0.3828], ["Si", 0.1667, 0.8333, 0.3828], ["Si", 0.0, 0.0, 0.3828], ["Si", 0.1667, 0.3333, 0.3828], ["Si", 0.3333, 0.6667, 0.3828], ["Si", 0.3333, 0.1667, 0.3828], ["Si", 0.5, 0.5, 0.3828], ["Si", 0.6667, 0.8333, 0.3828], ["Si", 0.5, 1.0, 0.3828], ["Si", 0.6667, 0.3333, 0.3828], ["Si", 0.8333, 0.6667, 0.3828], ["Si", 0.8333, 0.1667, 0.3828], ["C", 0.1667, 0.6667, 0.3688], ["C", 0.3333, 0.0, 0.3688], ["C", 0.1667, 0.1667, 0.3688], ["C", 0.3333, 0.5, 0.3688], ["C", 0.5, 0.8333, 0.3688], ["C", 0.5, 0.3333, 0.3688], ["C", 0.6667, 0.6667, 0.3688], ["C", 0.8333, 0.0, 0.3688], ["C", 0.6667, 0.1667, 0.3688], ["C", 0.8333, 0.5, 0.3688], ["C", 0.0, 0.8333, 0.3688], ["C", 0.0, 0.3333, 0.3688], ["H", 0.1667, 0.6667, 0.3452], ["H", 0.3333, 0.0, 0.3452], ["H", 0.1667, 0.1667, 0.3452], ["H", 0.3333, 0.5, 0.3452], ["H", 0.5, 0.8333, 0.3452], ["H", 0.5, 0.3333, 0.3452], ["H", 0.6667, 0.6667, 0.3452], ["H", 0.8333, 0.0, 0.3452], ["H", 0.6667, 0.1667, 0.3452], ["H", 0.8333, 0.5, 0.3452], ["H", 0.0, 0.8333, 0.3452], ["H", 0.0, 0.3333, 0.3452], ["Si", 0.0019, 0.4977, 0.9984], ["Si", 0.1686, 0.8341, 0.9978], ["Si", 0.9995, 0.0045, 0.9992], ["Si", 0.1695, 0.3336, 0.999], ["Si", 0.3349, 0.6702, 0.9992], ["Si", 0.3325, 0.1657, 0.0009], ["Si", 0.4977, 0.4971, 0.0008], ["Si", 0.6664, 0.8335, 0.0001], ["Si", 0.4993, 0.0035, 1.0], ["Si", 0.668, 0.3414, 0.0019], ["Si", 0.8369, 0.6727, 0.9986], ["Si", 0.8281, 0.1684, 0.9994], ["C", 0.167, 0.6672, 0.0126], ["C", 0.332, 0.9988, 0.0136], ["C", 0.1664, 0.1674, 0.0138], ["C", 0.3333, 0.5024, 0.0134], ["C", 0.5014, 0.8367, 0.0133], ["C", 0.4983, 0.3337, 0.0149], ["C", 0.6667, 0.6662, 0.0131], ["C", 0.8313, 0.0018, 0.0132], ["C", 0.6649, 0.1702, 0.0141], ["C", 0.8384, 0.5062, 0.0133], ["C", 0.0032, 0.838, 0.0125], ["C", 0.0002, 0.3315, 0.0128], ["Si", 0.1665, 0.6666, 0.0548], ["Si", 0.3326, 0.9992, 0.0554], ["Si", 0.1662, 0.1665, 0.0554], ["Si", 0.3328, 0.5003, 0.0553], ["Si", 0.5002, 0.8339, 0.0553], ["Si", 0.4994, 0.3333, 0.0561], ["Si", 0.6668, 0.6663, 0.0553], ["Si", 0.8329, 0.0004, 0.0552], ["Si", 0.6662, 0.1669, 0.0557], ["Si", 0.835, 0.5018, 0.0552], ["Si", 0.0011, 0.8342, 0.0548], ["Si", 0.0001, 0.3328, 0.055], ["C", 0.1667, 0.5, 0.0694], ["C", 0.3333, 0.8333, 0.0694], ["C", 0.1667, 1.0, 0.0694], ["C", 0.3333, 0.3333, 0.0694], ["C", 0.5, 0.6667, 0.0694], ["C", 0.5, 0.1667, 0.0694], ["C", 0.6667, 0.5, 0.0694], ["C", 0.8333, 0.8333, 0.0694], ["C", 0.6667, 1.0, 0.0694], ["C", 0.8333, 0.3333, 0.0694], ["C", 0.0, 0.6667, 0.0694], ["C", 0.0, 0.1667, 0.0694], ["Si", 0.1667, 0.5, 0.1112], ["Si", 0.3333, 0.8333, 0.1112], ["Si", 0.1667, 1.0, 0.1112], ["Si", 0.3333, 0.3333, 0.1112], ["Si", 0.5, 0.6667, 0.1112], ["Si", 0.5, 0.1667, 0.1112], ["Si", 0.6667, 0.5, 0.1112], ["Si", 0.8333, 0.8333, 0.1112], ["Si", 0.6667, 1.0, 0.1112], ["Si", 0.8333, 0.3333, 0.1112], ["Si", 0.0, 0.6667, 0.1112], ["Si", 0.0, 0.1667, 0.1112], ["C", 0.1667, 0.6667, 0.1251], ["C", 0.3333, 0.0, 0.1251], ["C", 0.1667, 0.1667, 0.1251], ["C", 0.3333, 0.5, 0.1251], ["C", 0.5, 0.8333, 0.1251], ["C", 0.5, 0.3333, 0.1251], ["C", 0.6667, 0.6667, 0.1251], ["C", 0.8333, 0.0, 0.1251], ["C", 0.6667, 0.1667, 0.1251], ["C", 0.8333, 0.5, 0.1251], ["C", 0.0, 0.8333, 0.1251], ["C", 0.0, 0.3333, 0.1251], ["Si", 0.1667, 0.6667, 0.1668], ["Si", 0.3333, 0.0, 0.1668], ["Si", 0.1667, 0.1667, 0.1668], ["Si", 0.3333, 0.5, 0.1668], ["Si", 0.5, 0.8333, 0.1668], ["Si", 0.5, 0.3333, 0.1668], ["Si", 0.6667, 0.6667, 0.1668], ["Si", 0.8333, 0.0, 0.1668], ["Si", 0.6667, 0.1667, 0.1668], ["Si", 0.8333, 0.5, 0.1668], ["Si", 0.0, 0.8333, 0.1668], ["Si", 0.0, 0.3333, 0.1668], ["C", 1.0, 0.5, 0.1806], ["C", 0.1667, 0.8333, 0.1806], ["C", 0.0, 0.0, 0.1806], ["C", 0.1667, 0.3333, 0.1806], ["C", 0.3333, 0.6667, 0.1806], ["C", 0.3333, 0.1667, 0.1806], ["C", 0.5, 0.5, 0.1806], ["C", 0.6667, 0.8333, 0.1806], ["C", 0.5, 1.0, 0.1806], ["C", 0.6667, 0.3333, 0.1806], ["C", 0.8333, 0.6667, 0.1806], ["C", 0.8333, 0.1667, 0.1806], ["Si", 1.0, 0.5, 0.2224], ["Si", 0.1667, 0.8333, 0.2224], ["Si", 0.0, 0.0, 0.2224], ["Si", 0.1667, 0.3333, 0.2224], ["Si", 0.3333, 0.6667, 0.2224], ["Si", 0.3333, 0.1667, 0.2224], ["Si", 0.5, 0.5, 0.2224], ["Si", 0.6667, 0.8333, 0.2224], ["Si", 0.5, 1.0, 0.2224], ["Si", 0.6667, 0.3333, 0.2224], ["Si", 0.8333, 0.6667, 0.2224], ["Si", 0.8333, 0.1667, 0.2224], ["C", 0.1667, 0.6667, 0.2363], ["C", 0.3333, 0.0, 0.2363], ["C", 0.1667, 0.1667, 0.2363], ["C", 0.3333, 0.5, 0.2363], ["C", 0.5, 0.8333, 0.2363], ["C", 0.5, 0.3333, 0.2363], ["C", 0.6667, 0.6667, 0.2363], ["C", 0.8333, 0.0, 0.2363], ["C", 0.6667, 0.1667, 0.2363], ["C", 0.8333, 0.5, 0.2363], ["C", 0.0, 0.8333, 0.2363], ["C", 0.0, 0.3333, 0.2363], ["H", 0.1667, 0.6667, 0.26], ["H", 0.3333, 0.0, 0.26], ["H", 0.1667, 0.1667, 0.26], ["H", 0.3333, 0.5, 0.26], ["H", 0.5, 0.8333, 0.26], ["H", 0.5, 0.3333, 0.26], ["H", 0.6667, 0.6667, 0.26], ["H", 0.8333, 0.0, 0.26], ["H", 0.6667, 0.1667, 0.26], ["H", 0.8333, 0.5, 0.26], ["H", 0.0, 0.8333, 0.26], ["H", 0.0, 0.3333, 0.26], ["O", 0.8144, 0.0144, 0.908], ["O", 0.794, 0.6852, 0.8281], ["Nd", 0.127, 0.4296, 0.7994], ["O", 0.8214, 0.327, 0.9116], ["Zr", 0.3527, 0.3025, 0.9332], ["O", 0.7326, 0.585, 0.7666], ["O", 0.8485, 0.6951, 0.9623], ["O", 0.4475, 0.9148, 0.8557], ["O", 0.6493, 0.8065, 0.6418], ["O", 0.9735, 0.1355, 0.6972], ["O", 0.4746, 0.7908, 0.9083], ["O", 0.8953, 0.3946, 0.8201], ["O", 0.4706, 0.7794, 0.6983], ["O", 0.1884, 0.7008, 0.9074], ["Nd", 0.3386, 0.8863, 0.6757], ["O", 0.8041, 0.4175, 0.6873], ["O", 0.2767, 0.9941, 0.8999], ["O", 0.3063, 0.3024, 0.7001], ["Nd", 0.7094, 0.9617, 0.6775], ["O", 0.7389, 0.1631, 0.76], ["Nd", 0.9847, 0.3593, 0.6776], ["O", 0.3289, 0.161, 0.6448], ["O", 0.0621, 0.4004, 0.8778], ["Zr", 0.5342, 0.1205, 0.7484], ["O", 0.0005, 0.0045, 0.6425], ["O", 0.1787, 0.8299, 0.961], ["Nd", 0.4037, 0.5622, 0.671], ["O", 0.1436, 0.9457, 0.6924], ["O", 0.2963, 0.3136, 0.7975], ["O", 0.172, 0.9141, 0.8046], ["Zr", 0.6483, 0.2088, 0.9384], ["Nd", 0.2844, 0.6589, 0.7379], ["O", 0.365, 0.4858, 0.9102], ["O", 0.1812, 0.3291, 0.9628], ["O", 0.6106, 0.5557, 0.6993], ["O", 0.5206, 0.1117, 0.7048], ["Nd", 0.9639, 0.6193, 0.9288], ["O", 0.6611, 0.9523, 0.8104], ["O", 0.9836, 0.0097, 0.9629], ["O", 0.5648, 0.1856, 0.8026], ["Nd", 0.5468, 0.3978, 0.7996], ["Zr", 0.2951, 0.3146, 0.7453], ["O", 0.5076, 0.4739, 0.6409], ["Zr", 0.7534, 0.1727, 0.8064], ["Zr", 0.8776, 0.3796, 0.8667], ["O", 0.5732, 0.4209, 0.8523], ["Nd", 0.9599, 0.7016, 0.7908], ["O", 0.1563, 0.818, 0.6411], ["O", 0.7239, 0.1653, 0.8563], ["O", 0.3533, 0.6844, 0.9628], ["O", 0.8613, 0.5556, 0.8782], ["Zr", 0.8013, 0.8847, 0.8229], ["O", 0.1464, 0.1166, 0.7589], ["Nd", 0.3556, 0.8476, 0.8082], ["O", 0.1616, 0.186, 0.9084], ["O", 0.1411, 0.6441, 0.7789], ["O", 0.8301, 0.1685, 0.6438], ["Zr", 0.3378, 0.8798, 0.9281], ["O", 0.7537, 0.8652, 0.7257], ["O", 0.5184, 0.0048, 0.6425], ["O", 0.4975, 0.0128, 0.9632], ["O", 0.2642, 0.124, 0.8468], ["O", 0.1704, 0.3405, 0.6453], ["O", 0.9663, 0.8404, 0.903], ["O", 0.5136, 0.2852, 0.9139], ["O", 0.4745, 0.2788, 0.7522], ["Nd", 0.9676, 0.6701, 0.6746], ["O", 0.2939, 0.6203, 0.8269], ["O", 0.6744, 0.6726, 0.9126], ["O", 0.996, 0.5077, 0.6406], ["O", 0.953, 0.1708, 0.8008], ["O", 0.5455, 0.0521, 0.9071], ["Zr", 0.1404, 0.0852, 0.8066], ["O", 0.9192, 0.9027, 0.7863], ["Zr", 0.7075, 0.6114, 0.8701], ["Zr", 0.495, 0.651, 0.9373], ["O", 0.1479, 0.3876, 0.7488], ["O", 0.8079, 0.1722, 0.963], ["O", 0.3349, 0.1684, 0.965], ["O", 0.6634, 0.7914, 0.8602], ["Zr", 0.627, 0.9515, 0.8794], ["O", 0.4399, 0.556, 0.7512], ["O", 0.6685, 0.3577, 0.9662], ["O", 0.0035, 0.4862, 0.9624], ["O", 0.3314, 0.6815, 0.6411], ["Zr", 0.8421, 0.8688, 0.9334], ["O", 0.1495, 0.616, 0.6971], ["O", 0.4846, 0.4862, 0.9639], ["O", 0.6654, 0.8204, 0.9632], ["Nd", 0.5669, 0.3364, 0.6796], ["Zr", 0.1438, 0.1127, 0.6752], ["Nd", 0.4763, 0.16, 0.8679], ["O", 0.4113, 0.9126, 0.7581], ["Nd", 0.917, 0.0785, 0.7488], ["O", 0.9874, 0.0044, 0.8442], ["Zr", 0.1205, 0.0239, 0.8818], ["Nd", 0.2935, 0.6091, 0.8764], ["O", 0.82, 0.653, 0.6401], ["Zr", 0.6447, 0.6564, 0.7363], ["Nd", 0.9996, 0.2634, 0.9287]]}, "definitions": "The barrier for holes is the channel's valence edge less the insulator's, and that for electrons is the insulator's conduction edge less the channel's. By our own rule, the glass's valence edge passes over one filled level for every 20 anions, which in oxides usually puts it 0.2 to 0.7 eV under the highest, and with nitrogen can put it further. Its conduction edge passes over up to as many empty levels that are spread over fewer than ten atoms.", "run_times": ["r²SCAN and HSE06 on the channel's crystal in our DFT code (8 atoms): 8 s on 16 vCPUs (Intel Xeon).", "melt, quench and vibrations of the glass with PET-MAD, 6 runs (99 atoms): 1,212 to 2,314 s each on 4 vCPUs (AMD EPYC, Intel Xeon).", "r²SCAN relaxation of the glass in our DFT code, 6 runs (99 atoms): 131 to 801 s each on 16 vCPUs (AMD EPYC, Intel Xeon).", "levels of the glass in our DFT code, once with HSE06 and twice with dielectric-dependent PBE0, 6 runs (99 atoms): 216 to 398 s each on 16 vCPUs (AMD EPYC).", "melt and quench of the insulator on the channel with PET-MAD, 10 runs (268 atoms): 650 to 2,106 s each on 16 vCPUs (AMD EPYC, Intel Xeon).", "r²SCAN relaxation of the stack in our DFT code, 10 runs (364 atoms): 235 to 566 s each on 16 vCPUs (AMD EPYC, Intel Xeon)."]}